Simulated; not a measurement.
{"formula": "Rb2TeBr6", "space_group": "Fm-3m", "property": "relaxed structure and ground state", "method": {"name": "PBE0", "program": "dft", "in_general": "The crystal is relaxed with density functional theory in a plane-wave PAW code, using PBE0, a hybrid functional with a quarter of exact exchange, with spin. DFT starts from a learned potential's guess (PET-MAD or PET-OMat) where that lies near the starting structure, and from the starting structure too where the guess goes far. A few collinear magnetic orders are tried wherever a moment survives, and the relaxation keeps the starting symmetry unless such an order lowers it. All this is at 0 K, for perfectly ordered crystals, without zero-point energy, spin–orbit coupling, a Hubbard U or long-range dispersion forces. Here r²SCAN relaxes each crystal first and searches its magnetic orders. PBE0 then relaxes it again on a coarser k-mesh, and its energy is corrected to the usual mesh by the change that r²SCAN shows between the two. In HSE06, where we tested it, that leaves an error of about 2 meV per atom in an insulator, and up to 20 in a metal. Where both functionals give a crystal no moments and a gap of over 0.15 eV, and r²SCAN shows that the coarser mesh displaces its structure, that is corrected in the same way.", "caveats": ["PBE0 is meant for wide gaps. In our tests, those that it put under 5 eV were 0.5 eV too wide on average, though ZnO's and AgCl's were a little too narrow."]}, "values": {"volume_Å3_per_atom": 36.9, "density_g_per_cm3": 3.89, "formation_energy_eV_per_atom": -1.12, "band_gap_eV": 3.32, "least_direct_gap_eV": 3.58, "magnetic_order": "none"}, "structure": {"cell": {"a": 10.993}, "sites": [["Rb", "8c", 0.25, 0.25, 0.25], ["Te", "4a", 0, 0, 0], ["Br", "24e", 0.2456, 0, 0]], "relaxed_in": "PBE0", "starting_structure": "a calculated one from the Materials Project", "before_relaxation": {"space_group": "Fm-3m", "cell": {"a": 11.128}, "sites": [["Rb", "8c", 0.25, 0.25, 0.25], ["Te", "4a", 0, 0, 0], ["Br", "24e", 0.2457, 0, 0]]}}, "notes_on_the_results": {"notes": ["Relaxed Rb₂TeBr₆: space group Fm-3m, 9 atoms in the primitive cell, 36.90 Å³ per atom, 3.89 g/cm³", "Neighbours: Rb has 12 Br at 3.89 Å [RbBr₁₂ cuboctahedron]. Te has 6 Br at 2.70 Å [TeBr₆ octahedron]. Br has 1 Te at 2.70 Å and 4 Rb at 3.89 Å.", "Formation energy: −1.120 eV per atom, from bcc Rb (space group Im-3m), trigonal Te (space group P3_121) and solid Br₂ (space group Cmce).", "Magnetism: no moments.", "r²SCAN had relaxed the crystal to 35.71 Å³ per atom.", "Band gap (PBE0): 3.32 eV, indirect, from W to L. The least direct gap is 3.58 eV, at L. On this structure r²SCAN's gap is 2.27 eV, and its least direct gap is 2.51 eV. PBE0 is meant for wide gaps. In our tests, those that it put under 5 eV were 0.5 eV too wide on average, though ZnO's and AgCl's were a little too narrow."]}, "run_times": {"this_calculation": ["The learned potential PET-MAD, first guess at the structure, which DFT may not use (9 atoms): 13 s on 4 vCPUs (AMD EPYC).", "r²SCAN single point, 3 runs (9 atoms): from 4 s (16 k-points) to 5 s (5×5×5 k-mesh) on 4 vCPUs (AMD EPYC), summing to 14 s.", "r²SCAN relaxation, 2 runs (9 atoms): 5 s (5×5×5 k-mesh, 2 steps) and 7 s (3×3×3 k-mesh, 5 steps) on 4 vCPUs (AMD EPYC).", "PBE0 relaxation (9 atoms, 16 k-points, 5 steps): 42 s on 16 vCPUs (AMD EPYC).", "r²SCAN single point with band energies, 2 runs (9 atoms, 3×3×3 k-mesh): 7 s (bands at 22 k-points) and 15 s (bands at 13 k-points) on 4 vCPUs (Intel Xeon).", "PBE0 single point with band energies (9 atoms, 3×3×3 k-mesh, bands at 2 k-points): 23 s on 16 vCPUs (Intel Xeon).", "Together these used 21 vCPU-minutes."]}}